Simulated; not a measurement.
{"formula": "BiFeSbO6", "space_group": "P-3", "property": "phonon spectrum", "method": {"name": "harmonic phonons by finite displacements in r²SCAN+U", "program": "The DFT code for the forces and phonopy 4.13 for the interpolation, with our own scripts for the force constants and sums", "known_error": "In our tests of r²SCAN on magnetic insulators, mostly with a U, the highest optical frequency at Γ, without any longitudinal shift, was typically 1% from the measured one and at worst 35% (17 crystals), and the entropy, which lacks the spins' part, up to 22% too low (4)."}, "notes": ["The force constants are from frozen waves at 4 distinct wavevectors, on a superlattice that is at least 10 Å across.", "The sums over the modes are given whether or not the crystal survives to each temperature, and leave out anharmonicity, thermal expansion and the spins' part.", "An instability between the calculated wavevectors could be missed, as could a weak one to a uniform strain.", "The Debye temperature is that of a Debye spectrum with the same mean frequency, and can lie far from the usual one, which rests on the sound waves.", "The dispersion's lines are in the reciprocal axes of the conventional cell, and run from Γ up to the wave that doubles the primitive cell. A point with * is interpolated, which is least sure for the lowest branches, and can make a real mode imaginary. Without the LO–TO splitting, its longitudinal modes may be too low at ζ = 0, and any interpolated point is less sure.", "The vibrations are calculated without spin–orbit coupling, which can shift them with such heavy atoms.", "The remaining notes are on the crystal's structure and ground state.", "In our tests on oxides, the gap in r²SCAN with a U missed measured ones by 0.5 eV on average, and was about as often too wide as too narrow.", "r²SCAN+U can choose the wrong magnetic order, or give one to a crystal that really has none."], "caution": "Some of these results are doubtful; see the notes after them.", "structure": {"cell": {"a": 5.235, "c": 9.468}, "sites": [["Bi", "1a", 0, 0, 0], ["Bi", "1b", 0, 0, 0.5], ["Fe", "2d", "1/3", "2/3", 0.2473], ["Sb", "2d", "1/3", "2/3", 0.7577], ["O", "6g", 0.0029, 0.3696, 0.6465], ["O", "6g", 0.0058, 0.6591, 0.8735]], "relaxed_in": "r²SCAN+U (U = 2.5 eV on Fe)", "starting_structure": "a calculated one from the Alexandria database"}, "values": {"has_imaginary_modes": false, "highest_frequency_cm-1": 685, "optical_frequencies_at_gamma_cm-1": [85, 85, 113, 122, 122, 135, 154, 155, 160, 160, 165, 197, 197, 237, 237, 255, 278, 278, 299, 299, 303, 303, 304, 313, 313, 320, 371, 394, 394, 416, 416, 429, 429, 446, 446, 486, 486, 511, 524, 524, 531, 531, 566, 593, 603, 613, 613, 632, 632, 669, 673], "frequencies_at_zone_boundary_cm-1": {"A": [56, 56, 60, 60, 81, 91, 120, 120, 144, 148, 166, 166, 168, 183, 212, 212, 217, 217, 257, 284, 284, 289, 291, 291, 304, 304, 312, 312, 343, 364, 401, 401, 407, 407, 417, 458, 458, 458, 487, 487, 517, 517, 542, 542, 567, 589, 593, 605, 607, 607, 635, 635, 671, 673], "M": [57, 73, 79, 99, 102, 105, 107, 126, 139, 143, 153, 171, 180, 189, 212, 214, 229, 235, 255, 257, 271, 277, 285, 290, 294, 296, 320, 337, 360, 370, 382, 401, 408, 416, 427, 451, 453, 474, 487, 514, 514, 525, 529, 546, 563, 567, 580, 600, 600, 618, 638, 647, 675, 684], "L": [69, 75, 82, 89, 104, 104, 113, 124, 132, 146, 150, 170, 178, 186, 201, 212, 228, 247, 255, 265, 267, 274, 279, 293, 294, 305, 318, 336, 364, 368, 382, 405, 410, 418, 425, 441, 458, 466, 483, 508, 523, 530, 534, 539, 561, 572, 582, 593, 598, 628, 632, 648, 678, 681]}, "dispersion_cm-1": {"(ζ, 0, 0)": {"ζ = 0": [0, 0, 0, 85, 85, 113, 122, 122, 135, 154, 155, 160, 160, 165, 197, 197, 237, 237, 255, 278, 278, 299, 299, 303, 303, 304, 313, 313, 320, 371, 394, 394, 416, 416, 429, 429, 446, 446, 486, 486, 511, 524, 524, 531, 531, 566, 593, 603, 613, 613, 632, 632, 669, 673], "ζ = 1/4*": [53, 65, 73, 89, 95, 99, 114, 129, 133, 138, 156, 159, 168, 170, 202, 207, 227, 237, 255, 277, 284, 286, 293, 296, 299, 301, 317, 323, 348, 361, 392, 404, 409, 420, 424, 436, 460, 464, 482, 491, 508, 523, 537, 544, 549, 559, 578, 605, 609, 612, 633, 636, 677, 680], "ζ = 1/2": [57, 73, 79, 99, 102, 105, 107, 126, 139, 143, 153, 171, 180, 189, 212, 214, 229, 235, 255, 257, 271, 277, 285, 290, 294, 296, 320, 337, 360, 370, 382, 401, 408, 416, 427, 451, 453, 474, 487, 514, 514, 525, 529, 546, 563, 567, 580, 600, 600, 618, 638, 647, 675, 684]}, "(ζ, ζ, 0)": {"ζ = 0": [0, 0, 0, 85, 85, 113, 122, 122, 135, 154, 155, 160, 160, 165, 197, 197, 237, 237, 255, 278, 278, 299, 299, 303, 303, 304, 313, 313, 320, 371, 394, 394, 416, 416, 429, 429, 446, 446, 486, 486, 511, 524, 524, 531, 531, 566, 593, 603, 613, 613, 632, 632, 669, 673], "ζ = 1/3*": [70, 70, 80, 102, 102, 118, 126, 128, 128, 143, 156, 156, 199, 203, 203, 213, 232, 232, 254, 254, 269, 269, 283, 291, 293, 293, 328, 328, 360, 368, 398, 401, 401, 419, 433, 433, 456, 486, 486, 508, 521, 521, 536, 542, 566, 566, 586, 586, 604, 625, 625, 656, 684, 684], "ζ = 1/2": [57, 73, 79, 99, 102, 105, 107, 126, 139, 143, 153, 171, 180, 189, 212, 214, 229, 235, 255, 257, 271, 277, 285, 290, 294, 296, 320, 337, 360, 370, 382, 401, 408, 416, 427, 451, 453, 474, 487, 514, 514, 525, 529, 546, 563, 567, 580, 600, 600, 618, 638, 647, 675, 684]}, "(0, 0, ζ)": {"ζ = 0": [0, 0, 0, 85, 85, 113, 122, 122, 135, 154, 155, 160, 160, 165, 197, 197, 237, 237, 255, 278, 278, 299, 299, 303, 303, 304, 313, 313, 320, 371, 394, 394, 416, 416, 429, 429, 446, 446, 486, 486, 511, 524, 524, 531, 531, 566, 593, 603, 613, 613, 632, 632, 669, 673], "ζ = 1/4*": [31, 31, 48, 77, 77, 113, 121, 121, 140, 146, 159, 163, 163, 179, 201, 201, 230, 230, 256, 281, 281, 294, 295, 295, 304, 304, 312, 312, 334, 368, 396, 396, 415, 417, 417, 443, 454, 454, 487, 487, 519, 519, 535, 538, 538, 569, 593, 610, 610, 611, 633, 633, 670, 675], "ζ = 1/2": [56, 56, 60, 60, 81, 91, 120, 120, 144, 148, 166, 166, 168, 183, 212, 212, 217, 217, 257, 284, 284, 289, 291, 291, 304, 304, 312, 312, 343, 364, 401, 401, 407, 407, 417, 458, 458, 458, 487, 487, 517, 517, 542, 542, 567, 589, 593, 605, 607, 607, 635, 635, 671, 673]}}, "density_of_states": {"bin_width_cm-1": 40, "percent_of_modes": [0, 6, 7, 8, 6, 6, 6, 11, 4, 4, 8, 5, 5, 7, 6, 7, 3, 2]}, "mean_frequency_cm-1": 350, "mean_frequency_by_element_cm-1": {"Bi": 116, "Fe": 253, "Sb": 230, "O": 425}, "debye_temperature_of_the_mean_frequency_K": 671, "widest_gap_cm-1": 10, "branch_groups": [{"branches": 30, "range_cm-1": [0, 372], "kinetic_energy_percent": {"O": 47, "Bi": 20, "Fe": 17, "Sb": 17}}, {"branches": 22, "range_cm-1": [382, 661], "kinetic_energy_percent": {"O": 91}}, {"branches": 2, "range_cm-1": [669, 685], "kinetic_energy_percent": {"O": 97}}], "zero_point_energy_meV_per_atom": 65.0, "vibrational_free_energy_meV_per_atom": {"50 K": 65, "100 K": 63, "200 K": 54, "298 K": 37, "600 K": -50, "1000 K": -221}, "vibrational_entropy_J_per_K_mol_atoms": {"50 K": 1.4, "100 K": 4.9, "200 K": 12.8, "298 K": 19.7, "600 K": 34.8, "1000 K": 46.9}, "isochoric_heat_capacity_J_per_K_mol_atoms": {"50 K": 3.0, "100 K": 7.7, "200 K": 15.2, "298 K": 19.2, "600 K": 23.2, "1000 K": 24.3}, "isochoric_specific_heat_at_298_K_J_per_g_K": 0.359, "mean_on_site_force_constant_N_per_m": {"Bi": 227, "Fe": 258, "Sb": 542, "O": 193}, "rms_displacement_along_one_axis_at_298_K_Å": {"Bi": 0.067, "Fe": 0.068, "Sb": 0.057, "O": 0.079}, "rms_displacement_along_one_axis_at_0_K_Å": {"Bi": 0.029, "Fe": 0.039, "Sb": 0.029, "O": 0.055}, "rms_displacement_by_axis_at_298_K_Å": {"Bi": {"c": 0.064, "perpendicular to c": 0.068}, "Fe": {"c": 0.081, "perpendicular to c": 0.061}, "Sb": {"c": 0.064, "perpendicular to c": 0.053}, "O": {"c": 0.085, "perpendicular to c": 0.076}}}, "ground_state": {"method": "r²SCAN+U", "program": "dft", "energy_above_hull_meV_per_atom": 55, "magnetic_order": "antiferromagnetic"}, "notes_on_the_results": {"notes": ["No Born charges could be had, so the LO–TO splitting is left out near Γ, and the top of each band of modes may be too low. So may the highest frequency, and any gap between the bands may be too wide or not be real.", "The zone's boundary is listed only where a wave doubles the cell. The softest mode there has 40% of its kinetic energy on Bi, 27% on Sb, 21% on O and 12% on Fe, and moves the atoms mostly perpendicular to c. Bi moves furthest.", "The forces are those of its calculated antiferromagnetic order at 0 K.", "The remaining notes are on the crystal's structure and ground state.", "The crystal's relaxation began in space group P-31c with 18 atoms in the primitive cell, and didn't keep that symmetry.", "Against the structure on which the magnetic orders were first compared, the lowest one's relaxation shifts atoms by up to 0.13 Å."]}, "run_times": {"this_property": ["r²SCAN+U single point, 87 runs (spin-polarised): from 24 s (18 atoms, 288 k-points) to 6.0 min (36 atoms, 144 k-points) on 16 vCPUs, summing to 4.5 h.", "PBEsol+U single point, 2 runs (36 atoms, 36 k-points, spin-polarised): 57 to 80 s each on 4 vCPUs (Intel Xeon).", "PBEsol+U single point, 2 runs (spin-polarised): 38 s (18 atoms, 500 k-points) and 94 s (36 atoms, 300 k-points) on 16 vCPUs (Intel Xeon).", "PBEsol+U search for the lowest filling of the orbitals (36 atoms, 9 k-points, spin-polarised, light settings): 44 s on 4 vCPUs (Intel Xeon).", "PBEsol+U relaxation, 2 runs (36 atoms, spin-polarised): 61 s (98 k-points, 6 steps) and 1.8 min (48 k-points, 12 steps) on 16 vCPUs (Intel Xeon).", "PBEsol+U single point with band energies, 4 runs (18 atoms, 500 k-points, spin-polarised): from 21 s (bands at 21 k-points) to 2.4 min (bands at 441 k-points) on 16 vCPUs (Intel Xeon), summing to 4.3 min.", "phonopy, phonon spectrum and thermal properties from given force constants (18 atoms): 3 s on 4 vCPUs (Intel Xeon).", "phonopy, phonon density of states from given force constants (18 atoms): 2 s on 4 vCPUs (Intel Xeon).", "phonopy, phonon dispersion from given force constants (18 atoms): 2 s on 4 vCPUs (Intel Xeon).", "Together these used 74 vCPU-hours."]}}